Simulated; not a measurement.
{"material": "amorphous Ga₀.₈Y₀.₂O₁.₅ on 4H-SiC", "family": "amorphous insulators on GaN and silicon carbide", "design": {"channel": "4H-SiC", "host": "Ga", "guest": "Y", "share": 0.2, "nitrogen": 0}, "what": "one periodic stack of amorphous Ga₀.₈Y₀.₂O₁.₅ and 4H-SiC(0001), with two interfaces", "formula": "Ga35Y9C120H24O78Si120", "method": "Quenched from the melt with the learned potential PET-MAD, and partly relaxed in r²SCAN with the channel's inner planes held. The barriers use this stack's line-up, HSE06 edges for the channel, and dielectric-dependent PBE0 edges for the vibrating glass. The channel is two mirrored halves, whose backs are capped with hydrogen and face each other across a gap.", "check_against_measurements": {"summary": "Barriers for holes were compared with 18 photoemission values from three groups, mostly of simple oxides on GaN. A change of insulator within one group's values was 0.63 eV off, against 1.03 eV for predicting no change, but among the metal oxides alone it was hardly better than predicting no change. Barriers for electrons failed the same check (1.6 eV off, no better than no change), and oxynitrides, the interface's own dipole and the other properties are unchecked.", "properties": {"barrier for holes": {"bar": "missed, with an error in a change of 0.63 eV, where 0.5 was allowed and predicting no change gives 1.03", "least_change_taken_as_resolved": "0.65 eV"}}, "failed": {"barrier for electrons": "an error in a change of 1.63 eV, against a bar of 0.50 and 1.60 for predicting no change"}}, "known_limit": "Against 12 measured cases on GaN and SiC, ten of this method's conduction edges were within about 0.8 eV, as often high as low. MgO's was about 3 eV too low, and that of an oxide of Al and Ti 1.5 eV too high. So a change in the barrier for electrons between insulators was no better than predicting none.", "caveats": ["By our own rule, a cell is partly crystallised if its cations' strongest Bragg peak is over half a perfect crystal's. Glassy ones have 0.15 to 0.4 of it, and some lie between.", "The hybrid's gaps of these glasses can miss those of real films by about 2 eV either way. Silica's is 9.9 eV against a measured 8.9 (Afanas'ev and Stesmans, 2000), and MgO's barriers on GaN are 2.3 eV for holes and 0.1 for electrons, against a measured 1.2 and 2.8 (Supardan and colleagues, 2019)."], "quench_ps": 13.8, "partly_crystallised": false, "strongest_bragg_peak_of_the_cations": 0.257, "barriers_ev": {"electrons": -0.755, "holes": 2.525}, "r2scan_gap_at_one_k_point_ev": 1.798, "largest_force_left_ev_angstrom": 0.102, "structure_from_learned_potential": {"lattice_angstrom": [[9.228, 5.328, 0.0], [-9.228, 5.328, 0.0], [0.0, 0.0, 45.397]], "sites_fractional": [["Si", 0.9981, 0.5075, 0.6057], ["Si", 0.1666, 0.8368, 0.6035], ["Si", 0.9963, 0.0013, 0.6033], ["Si", 0.1622, 0.334, 0.6042], ["Si", 0.3318, 0.671, 0.6023], ["Si", 0.3317, 0.1741, 0.6049], ["Si", 0.4973, 0.5026, 0.602], ["Si", 0.6654, 0.8382, 0.6029], ["Si", 0.4961, 0.0031, 0.6036], ["Si", 0.6652, 0.3405, 0.6054], ["Si", 0.831, 0.6687, 0.6037], ["Si", 0.8339, 0.1703, 0.6036], ["C", 0.1649, 0.67, 0.5896], ["C", 0.3312, 0.0052, 0.5904], ["C", 0.163, 0.1682, 0.5899], ["C", 0.3295, 0.501, 0.5899], ["C", 0.4997, 0.838, 0.5891], ["C", 0.4993, 0.3369, 0.5896], ["C", 0.6657, 0.6705, 0.5898], ["C", 0.8316, 0.0028, 0.5891], ["C", 0.6656, 0.1713, 0.5914], ["C", 0.8316, 0.5035, 0.5901], ["C", 0.9983, 0.8349, 0.5904], ["C", 0.9988, 0.3392, 0.5908], ["Si", 0.1659, 0.6669, 0.5483], ["Si", 0.3329, 0.001, 0.5486], ["Si", 0.1661, 0.1669, 0.5484], ["Si", 0.3322, 0.4996, 0.5482], ["Si", 0.5001, 0.8344, 0.5479], ["Si", 0.5, 0.3337, 0.5484], ["Si", 0.6667, 0.6671, 0.5481], ["Si", 0.833, 0.0005, 0.548], ["Si", 0.6665, 0.1677, 0.5489], ["Si", 0.833, 0.5004, 0.5487], ["Si", 0.9998, 0.8334, 0.5484], ["Si", 0.9999, 0.3347, 0.5488], ["C", 0.1667, 0.5, 0.5344], ["C", 0.3333, 0.8333, 0.5344], ["C", 0.1667, 1.0, 0.5344], ["C", 0.3333, 0.3333, 0.5344], ["C", 0.5, 0.6667, 0.5344], ["C", 0.5, 0.1667, 0.5344], ["C", 0.6667, 0.5, 0.5344], ["C", 0.8333, 0.8333, 0.5344], ["C", 0.6667, 1.0, 0.5344], ["C", 0.8333, 0.3333, 0.5344], ["C", 0.0, 0.6667, 0.5344], ["C", 0.0, 0.1667, 0.5344], ["Si", 0.1667, 0.5, 0.4927], ["Si", 0.3333, 0.8333, 0.4927], ["Si", 0.1667, 1.0, 0.4927], ["Si", 0.3333, 0.3333, 0.4927], ["Si", 0.5, 0.6667, 0.4927], ["Si", 0.5, 0.1667, 0.4927], ["Si", 0.6667, 0.5, 0.4927], ["Si", 0.8333, 0.8333, 0.4927], ["Si", 0.6667, 1.0, 0.4927], ["Si", 0.8333, 0.3333, 0.4927], ["Si", 0.0, 0.6667, 0.4927], ["Si", 0.0, 0.1667, 0.4927], ["C", 0.1667, 0.6667, 0.4788], ["C", 0.3333, 0.0, 0.4788], ["C", 0.1667, 0.1667, 0.4788], ["C", 0.3333, 0.5, 0.4788], ["C", 0.5, 0.8333, 0.4788], ["C", 0.5, 0.3333, 0.4788], ["C", 0.6667, 0.6667, 0.4788], ["C", 0.8333, 0.0, 0.4788], ["C", 0.6667, 0.1667, 0.4788], ["C", 0.8333, 0.5, 0.4788], ["C", 0.0, 0.8333, 0.4788], ["C", 0.0, 0.3333, 0.4788], ["Si", 0.1667, 0.6667, 0.4373], ["Si", 0.3333, 0.0, 0.4373], ["Si", 0.1667, 0.1667, 0.4373], ["Si", 0.3333, 0.5, 0.4373], ["Si", 0.5, 0.8333, 0.4373], ["Si", 0.5, 0.3333, 0.4373], ["Si", 0.6667, 0.6667, 0.4373], ["Si", 0.8333, 0.0, 0.4373], ["Si", 0.6667, 0.1667, 0.4373], ["Si", 0.8333, 0.5, 0.4373], ["Si", 0.0, 0.8333, 0.4373], ["Si", 0.0, 0.3333, 0.4373], ["C", 1.0, 0.5, 0.4235], ["C", 0.1667, 0.8333, 0.4235], ["C", 0.0, 0.0, 0.4235], ["C", 0.1667, 0.3333, 0.4235], ["C", 0.3333, 0.6667, 0.4235], ["C", 0.3333, 0.1667, 0.4235], ["C", 0.5, 0.5, 0.4235], ["C", 0.6667, 0.8333, 0.4235], ["C", 0.5, 1.0, 0.4235], ["C", 0.6667, 0.3333, 0.4235], ["C", 0.8333, 0.6667, 0.4235], ["C", 0.8333, 0.1667, 0.4235], ["Si", 1.0, 0.5, 0.3818], ["Si", 0.1667, 0.8333, 0.3818], ["Si", 0.0, 0.0, 0.3818], ["Si", 0.1667, 0.3333, 0.3818], ["Si", 0.3333, 0.6667, 0.3818], ["Si", 0.3333, 0.1667, 0.3818], ["Si", 0.5, 0.5, 0.3818], ["Si", 0.6667, 0.8333, 0.3818], ["Si", 0.5, 1.0, 0.3818], ["Si", 0.6667, 0.3333, 0.3818], ["Si", 0.8333, 0.6667, 0.3818], ["Si", 0.8333, 0.1667, 0.3818], ["C", 0.1667, 0.6667, 0.3679], ["C", 0.3333, 0.0, 0.3679], ["C", 0.1667, 0.1667, 0.3679], ["C", 0.3333, 0.5, 0.3679], ["C", 0.5, 0.8333, 0.3679], ["C", 0.5, 0.3333, 0.3679], ["C", 0.6667, 0.6667, 0.3679], ["C", 0.8333, 0.0, 0.3679], ["C", 0.6667, 0.1667, 0.3679], ["C", 0.8333, 0.5, 0.3679], ["C", 0.0, 0.8333, 0.3679], ["C", 0.0, 0.3333, 0.3679], ["H", 0.1667, 0.6667, 0.3443], ["H", 0.3333, 0.0, 0.3443], ["H", 0.1667, 0.1667, 0.3443], ["H", 0.3333, 0.5, 0.3443], ["H", 0.5, 0.8333, 0.3443], ["H", 0.5, 0.3333, 0.3443], ["H", 0.6667, 0.6667, 0.3443], ["H", 0.8333, 0.0, 0.3443], ["H", 0.6667, 0.1667, 0.3443], ["H", 0.8333, 0.5, 0.3443], ["H", 0.0, 0.8333, 0.3443], ["H", 0.0, 0.3333, 0.3443], ["Si", 0.0016, 0.502, 0.0021], ["Si", 0.1649, 0.8304, 0.0003], ["Si", 0.9948, 0.9976, 0.9975], ["Si", 0.1691, 0.3349, 0.9997], ["Si", 0.3401, 0.6687, 0.9981], ["Si", 0.3324, 0.1636, 0.9992], ["Si", 0.5044, 0.5002, 0.9987], ["Si", 0.6666, 0.8367, 0.9994], ["Si", 0.5015, 0.0018, 0.9993], ["Si", 0.6635, 0.3333, 0.0004], ["Si", 0.8362, 0.6658, 0.0009], ["Si", 0.8382, 0.1726, 0.0006], ["C", 0.1708, 0.6671, 0.0136], ["C", 0.3334, 0.9978, 0.0137], ["C", 0.1643, 0.1649, 0.0123], ["C", 0.3374, 0.5011, 0.0127], ["C", 0.5011, 0.8354, 0.0135], ["C", 0.4978, 0.3329, 0.0139], ["C", 0.6686, 0.6687, 0.0128], ["C", 0.833, 0.0019, 0.0134], ["C", 0.6674, 0.1677, 0.0135], ["C", 0.833, 0.4987, 0.0148], ["C", 0.0003, 0.8343, 0.0136], ["C", 0.0044, 0.3366, 0.0146], ["Si", 0.1681, 0.6671, 0.0554], ["Si", 0.3334, 0.9995, 0.0552], ["Si", 0.1659, 0.1661, 0.0546], ["Si", 0.3343, 0.5002, 0.0549], ["Si", 0.5, 0.8337, 0.0551], ["Si", 0.4992, 0.3333, 0.0553], ["Si", 0.6668, 0.667, 0.055], ["Si", 0.8333, 0.0001, 0.0551], ["Si", 0.6664, 0.1665, 0.0553], ["Si", 0.833, 0.4996, 0.0559], ["Si", 0.0001, 0.834, 0.0552], ["Si", 0.001, 0.3338, 0.0559], ["C", 0.1667, 0.5, 0.0692], ["C", 0.3333, 0.8333, 0.0692], ["C", 0.1667, 1.0, 0.0692], ["C", 0.3333, 0.3333, 0.0692], ["C", 0.5, 0.6667, 0.0692], ["C", 0.5, 0.1667, 0.0692], ["C", 0.6667, 0.5, 0.0692], ["C", 0.8333, 0.8333, 0.0692], ["C", 0.6667, 1.0, 0.0692], ["C", 0.8333, 0.3333, 0.0692], ["C", 0.0, 0.6667, 0.0692], ["C", 0.0, 0.1667, 0.0692], ["Si", 0.1667, 0.5, 0.1109], ["Si", 0.3333, 0.8333, 0.1109], ["Si", 0.1667, 1.0, 0.1109], ["Si", 0.3333, 0.3333, 0.1109], ["Si", 0.5, 0.6667, 0.1109], ["Si", 0.5, 0.1667, 0.1109], ["Si", 0.6667, 0.5, 0.1109], ["Si", 0.8333, 0.8333, 0.1109], ["Si", 0.6667, 1.0, 0.1109], ["Si", 0.8333, 0.3333, 0.1109], ["Si", 0.0, 0.6667, 0.1109], ["Si", 0.0, 0.1667, 0.1109], ["C", 0.1667, 0.6667, 0.1248], ["C", 0.3333, 0.0, 0.1248], ["C", 0.1667, 0.1667, 0.1248], ["C", 0.3333, 0.5, 0.1248], ["C", 0.5, 0.8333, 0.1248], ["C", 0.5, 0.3333, 0.1248], ["C", 0.6667, 0.6667, 0.1248], ["C", 0.8333, 0.0, 0.1248], ["C", 0.6667, 0.1667, 0.1248], ["C", 0.8333, 0.5, 0.1248], ["C", 0.0, 0.8333, 0.1248], ["C", 0.0, 0.3333, 0.1248], ["Si", 0.1667, 0.6667, 0.1664], ["Si", 0.3333, 0.0, 0.1664], ["Si", 0.1667, 0.1667, 0.1664], ["Si", 0.3333, 0.5, 0.1664], ["Si", 0.5, 0.8333, 0.1664], ["Si", 0.5, 0.3333, 0.1664], ["Si", 0.6667, 0.6667, 0.1664], ["Si", 0.8333, 0.0, 0.1664], ["Si", 0.6667, 0.1667, 0.1664], ["Si", 0.8333, 0.5, 0.1664], ["Si", 0.0, 0.8333, 0.1664], ["Si", 0.0, 0.3333, 0.1664], ["C", 1.0, 0.5, 0.1801], ["C", 0.1667, 0.8333, 0.1801], ["C", 0.0, 0.0, 0.1801], ["C", 0.1667, 0.3333, 0.1801], ["C", 0.3333, 0.6667, 0.1801], ["C", 0.3333, 0.1667, 0.1801], ["C", 0.5, 0.5, 0.1801], ["C", 0.6667, 0.8333, 0.1801], ["C", 0.5, 1.0, 0.1801], ["C", 0.6667, 0.3333, 0.1801], ["C", 0.8333, 0.6667, 0.1801], ["C", 0.8333, 0.1667, 0.1801], ["Si", 1.0, 0.5, 0.2219], ["Si", 0.1667, 0.8333, 0.2219], ["Si", 0.0, 0.0, 0.2219], ["Si", 0.1667, 0.3333, 0.2219], ["Si", 0.3333, 0.6667, 0.2219], ["Si", 0.3333, 0.1667, 0.2219], ["Si", 0.5, 0.5, 0.2219], ["Si", 0.6667, 0.8333, 0.2219], ["Si", 0.5, 1.0, 0.2219], ["Si", 0.6667, 0.3333, 0.2219], ["Si", 0.8333, 0.6667, 0.2219], ["Si", 0.8333, 0.1667, 0.2219], ["C", 0.1667, 0.6667, 0.2357], ["C", 0.3333, 0.0, 0.2357], ["C", 0.1667, 0.1667, 0.2357], ["C", 0.3333, 0.5, 0.2357], ["C", 0.5, 0.8333, 0.2357], ["C", 0.5, 0.3333, 0.2357], ["C", 0.6667, 0.6667, 0.2357], ["C", 0.8333, 0.0, 0.2357], ["C", 0.6667, 0.1667, 0.2357], ["C", 0.8333, 0.5, 0.2357], ["C", 0.0, 0.8333, 0.2357], ["C", 0.0, 0.3333, 0.2357], ["H", 0.1667, 0.6667, 0.2593], ["H", 0.3333, 0.0, 0.2593], ["H", 0.1667, 0.1667, 0.2593], ["H", 0.3333, 0.5, 0.2593], ["H", 0.5, 0.8333, 0.2593], ["H", 0.5, 0.3333, 0.2593], ["H", 0.6667, 0.6667, 0.2593], ["H", 0.8333, 0.0, 0.2593], ["H", 0.6667, 0.1667, 0.2593], ["H", 0.8333, 0.5, 0.2593], ["H", 0.0, 0.8333, 0.2593], ["H", 0.0, 0.3333, 0.2593], ["O", 0.5987, 0.4293, 0.7985], ["O", 0.8395, 0.6506, 0.9649], ["O", 0.8273, 0.6708, 0.6409], ["O", 0.1345, 0.0481, 0.7384], ["Y", 0.8368, 0.1096, 0.8096], ["O", 0.7795, 0.7071, 0.8629], ["Ga", 0.1522, 0.0073, 0.6958], ["Ga", 0.0076, 0.861, 0.8186], ["O", 0.3214, 0.838, 0.7492], ["O", 0.9239, 0.2749, 0.9103], ["O", 0.488, 0.6848, 0.9068], ["O", 0.8416, 0.1632, 0.6396], ["O", 0.5788, 0.162, 0.8928], ["O", 0.2727, 0.0474, 0.9097], ["Ga", 0.691, 0.5672, 0.8313], ["O", 0.9393, 0.1948, 0.8551], ["Ga", 0.3205, 0.3281, 0.665], ["Ga", 0.922, 0.4194, 0.7066], ["O", 0.6652, 0.3557, 0.6413], ["O", 0.3658, 0.3962, 0.7546], ["O", 0.7008, 0.9823, 0.9146], ["O", 0.9913, 0.833, 0.6858], ["O", 0.8635, 0.3301, 0.8015], ["Ga", 0.1436, 0.7614, 0.7686], ["Y", 0.1822, 0.1263, 0.8782], ["O", 0.7176, 0.4221, 0.8499], ["O", 0.0505, 0.733, 0.9051], ["Ga", 0.9343, 0.8029, 0.8878], ["Ga", 0.9935, 0.4122, 0.7652], ["Y", 0.6551, 0.2763, 0.7776], ["O", 0.6532, 0.6676, 0.6827], ["O", 0.6077, 0.7056, 0.791], ["O", 0.3454, 0.5173, 0.685], ["Ga", 0.4906, 0.6809, 0.6612], ["O", 0.1798, 0.6965, 0.6877], ["O", 0.6535, 0.3348, 0.9648], ["Ga", 0.0148, 0.6789, 0.6655], ["O", 0.0661, 0.9147, 0.8559], ["O", 0.342, 0.6841, 0.6379], ["Ga", 0.4211, 0.0091, 0.7277], ["Y", 0.9473, 0.5165, 0.8295], ["O", 0.8578, 0.1994, 0.9651], ["O", 0.1645, 0.53, 0.9167], ["O", 0.7872, 0.9296, 0.7474], ["O", 0.5006, 0.0044, 0.9622], ["O", 0.9761, 0.7614, 0.7506], ["O", 0.8426, 0.0012, 0.6873], ["Ga", 0.5652, 0.3124, 0.8745], ["O", 0.0936, 0.4868, 0.7277], ["O", 0.1691, 0.3474, 0.9632], ["O", 0.6604, 0.8445, 0.963], ["O", 0.8657, 0.237, 0.6962], ["Ga", 0.8209, 0.9108, 0.9354], ["O", 0.434, 0.653, 0.7337], ["Ga", 0.539, 0.5262, 0.7746], ["O", 0.9326, 0.2156, 0.7597], ["Ga", 0.3267, 0.8436, 0.6638], ["Ga", 0.5517, 0.7514, 0.8283], ["O", 0.6955, 0.9329, 0.8444], ["O", 0.5422, 0.4416, 0.9019], ["O", 0.4952, 0.5094, 0.6386], ["Ga", 0.3059, 0.98, 0.9451], ["O", 0.3304, 0.1464, 0.964], ["O", 0.3335, 0.193, 0.64], ["O", 0.4222, 0.784, 0.8081], ["Ga", 0.6476, 0.493, 0.6633], ["O", 0.808, 0.4673, 0.9208], ["Y", 0.7113, 0.2143, 0.9318], ["O", 0.8566, 0.5436, 0.6932], ["O", 0.1012, 0.5383, 0.8624], ["O", 0.9953, 0.5249, 0.6411], ["O", 0.5174, 0.5006, 0.962], ["O", 0.1563, 0.1796, 0.6864], ["O", 0.3234, 0.998, 0.6935], ["O", 0.8791, 0.6669, 0.8128], ["O", 0.3599, 0.8597, 0.9176], ["O", 0.6076, 0.0656, 0.7944], ["Ga", 0.831, 0.5975, 0.7324], ["O", 0.9605, 0.9806, 0.7974], ["Ga", 0.3015, 0.2097, 0.7494], ["Y", 0.5386, 0.8398, 0.7632], ["O", 0.169, 0.833, 0.64], ["Ga", 0.5033, 0.8257, 0.9357], ["Ga", 0.4994, 0.5387, 0.7132], ["O", 0.7673, 0.7248, 0.9182], ["Ga", 0.0643, 0.3679, 0.8814], ["O", 0.1551, 0.3208, 0.6407], ["Ga", 0.9529, 0.9275, 0.7584], ["Ga", 0.9952, 0.1571, 0.6625], ["Ga", 0.9695, 0.6274, 0.9395], ["Ga", 0.3926, 0.0064, 0.887], ["O", 0.6503, 0.5659, 0.7398], ["O", 0.4418, 0.1608, 0.7519], ["O", 0.9429, 0.9868, 0.8981], ["Ga", 0.8298, 0.8355, 0.6669], ["O", 0.4868, 0.9962, 0.6398], ["O", 0.9729, 0.984, 0.962], ["Y", 0.3871, 0.9558, 0.8212], ["O", 0.4739, 0.8248, 0.6844], ["O", 0.2154, 0.3348, 0.8897], ["O", 0.1791, 0.8904, 0.799], ["Y", 0.3444, 0.4768, 0.9277], ["Ga", 0.0278, 0.369, 0.9436], ["Ga", 0.8084, 0.0331, 0.8788], ["O", 0.6643, 0.8374, 0.6397], ["O", 0.0841, 0.5849, 0.7857], ["Ga", 0.6728, 0.504, 0.9393], ["O", 0.3123, 0.8444, 0.8627], ["O", 0.83, 0.4234, 0.7448], ["Ga", 0.6149, 0.6412, 0.8871], ["O", 0.5273, 0.5865, 0.8467], ["O", 0.3638, 0.6725, 0.9624], ["O", 0.156, 0.8192, 0.9639], ["O", 0.6149, 0.0454, 0.7261], ["O", 0.4895, 0.382, 0.6902], ["Ga", 0.8289, 0.1001, 0.7276], ["Y", 0.6606, 0.0438, 0.6729], ["Ga", 0.2729, 0.6173, 0.7099], ["O", 0.0041, 0.5059, 0.9654], ["O", 0.3963, 0.1565, 0.8551], ["O", 0.9786, 0.9941, 0.6394], ["Ga", 0.2018, 0.6932, 0.892]]}, "structure_after_r2scan": {"lattice_angstrom": [[9.228, 5.328, 0.0], [-9.228, 5.328, 0.0], [0.0, 0.0, 45.397]], "sites_fractional": [["Si", 0.9979, 0.5049, 0.6056], ["Si", 0.1665, 0.8346, 0.6036], ["Si", 0.9961, 0.9991, 0.6033], ["Si", 0.1618, 0.3316, 0.6043], ["Si", 0.3312, 0.6688, 0.6021], ["Si", 0.3314, 0.1717, 0.6049], ["Si", 0.497, 0.5006, 0.6017], ["Si", 0.6649, 0.8358, 0.6028], ["Si", 0.496, 0.0006, 0.6038], ["Si", 0.6651, 0.3379, 0.6051], ["Si", 0.831, 0.6666, 0.6034], ["Si", 0.8335, 0.1676, 0.6037], ["C", 0.1647, 0.668, 0.5896], ["C", 0.3313, 0.0033, 0.5906], ["C", 0.1629, 0.1663, 0.5901], ["C", 0.3291, 0.4991, 0.59], ["C", 0.4993, 0.8358, 0.5892], ["C", 0.4989, 0.3348, 0.5896], ["C", 0.6656, 0.6687, 0.5897], ["C", 0.8314, 0.0007, 0.5893], ["C", 0.6653, 0.1688, 0.5916], ["C", 0.8316, 0.5015, 0.5901], ["C", 0.9984, 0.8333, 0.5905], ["C", 0.9983, 0.3368, 0.591], ["Si", 0.1659, 0.6666, 0.5482], ["Si", 0.3329, 0.0007, 0.5486], ["Si", 0.1659, 0.1665, 0.5485], ["Si", 0.3319, 0.4991, 0.5481], ["Si", 0.5002, 0.8341, 0.5479], ["Si", 0.4999, 0.3333, 0.5483], ["Si", 0.6668, 0.6669, 0.548], ["Si", 0.8329, 0.0001, 0.548], ["Si", 0.6664, 0.1672, 0.5489], ["Si", 0.833, 0.5001, 0.5485], ["Si", 0.9998, 0.8331, 0.5484], ["Si", 0.9999, 0.3343, 0.5488], ["C", 0.1667, 0.5, 0.5344], ["C", 0.3333, 0.8333, 0.5344], ["C", 0.1667, 1.0, 0.5344], ["C", 0.3333, 0.3333, 0.5344], ["C", 0.5, 0.6667, 0.5344], ["C", 0.5, 0.1667, 0.5344], ["C", 0.6667, 0.5, 0.5344], ["C", 0.8333, 0.8333, 0.5344], ["C", 0.6667, 1.0, 0.5344], ["C", 0.8333, 0.3333, 0.5344], ["C", 0.0, 0.6667, 0.5344], ["C", 0.0, 0.1667, 0.5344], ["Si", 0.1667, 0.5, 0.4927], ["Si", 0.3333, 0.8333, 0.4927], ["Si", 0.1667, 1.0, 0.4927], ["Si", 0.3333, 0.3333, 0.4927], ["Si", 0.5, 0.6667, 0.4927], ["Si", 0.5, 0.1667, 0.4927], ["Si", 0.6667, 0.5, 0.4927], ["Si", 0.8333, 0.8333, 0.4927], ["Si", 0.6667, 1.0, 0.4927], ["Si", 0.8333, 0.3333, 0.4927], ["Si", 0.0, 0.6667, 0.4927], ["Si", 0.0, 0.1667, 0.4927], ["C", 0.1667, 0.6667, 0.4788], ["C", 0.3333, 0.0, 0.4788], ["C", 0.1667, 0.1667, 0.4788], ["C", 0.3333, 0.5, 0.4788], ["C", 0.5, 0.8333, 0.4788], ["C", 0.5, 0.3333, 0.4788], ["C", 0.6667, 0.6667, 0.4788], ["C", 0.8333, 0.0, 0.4788], ["C", 0.6667, 0.1667, 0.4788], ["C", 0.8333, 0.5, 0.4788], ["C", 0.0, 0.8333, 0.4788], ["C", 0.0, 0.3333, 0.4788], ["Si", 0.1667, 0.6667, 0.4373], ["Si", 0.3333, 0.0, 0.4373], ["Si", 0.1667, 0.1667, 0.4373], ["Si", 0.3333, 0.5, 0.4373], ["Si", 0.5, 0.8333, 0.4373], ["Si", 0.5, 0.3333, 0.4373], ["Si", 0.6667, 0.6667, 0.4373], ["Si", 0.8333, 0.0, 0.4373], ["Si", 0.6667, 0.1667, 0.4373], ["Si", 0.8333, 0.5, 0.4373], ["Si", 0.0, 0.8333, 0.4373], ["Si", 0.0, 0.3333, 0.4373], ["C", 1.0, 0.5, 0.4235], ["C", 0.1667, 0.8333, 0.4235], ["C", 0.0, 0.0, 0.4235], ["C", 0.1667, 0.3333, 0.4235], ["C", 0.3333, 0.6667, 0.4235], ["C", 0.3333, 0.1667, 0.4235], ["C", 0.5, 0.5, 0.4235], ["C", 0.6667, 0.8333, 0.4235], ["C", 0.5, 1.0, 0.4235], ["C", 0.6667, 0.3333, 0.4235], ["C", 0.8333, 0.6667, 0.4235], ["C", 0.8333, 0.1667, 0.4235], ["Si", 1.0, 0.5, 0.3818], ["Si", 0.1667, 0.8333, 0.3818], ["Si", 0.0, 0.0, 0.3818], ["Si", 0.1667, 0.3333, 0.3818], ["Si", 0.3333, 0.6667, 0.3818], ["Si", 0.3333, 0.1667, 0.3818], ["Si", 0.5, 0.5, 0.3818], ["Si", 0.6667, 0.8333, 0.3818], ["Si", 0.5, 1.0, 0.3818], ["Si", 0.6667, 0.3333, 0.3818], ["Si", 0.8333, 0.6667, 0.3818], ["Si", 0.8333, 0.1667, 0.3818], ["C", 0.1667, 0.6667, 0.3679], ["C", 0.3333, 0.0, 0.3679], ["C", 0.1667, 0.1667, 0.3679], ["C", 0.3333, 0.5, 0.3679], ["C", 0.5, 0.8333, 0.3679], ["C", 0.5, 0.3333, 0.3679], ["C", 0.6667, 0.6667, 0.3679], ["C", 0.8333, 0.0, 0.3679], ["C", 0.6667, 0.1667, 0.3679], ["C", 0.8333, 0.5, 0.3679], ["C", 0.0, 0.8333, 0.3679], ["C", 0.0, 0.3333, 0.3679], ["H", 0.1667, 0.6667, 0.3443], ["H", 0.3333, 0.0, 0.3443], ["H", 0.1667, 0.1667, 0.3443], ["H", 0.3333, 0.5, 0.3443], ["H", 0.5, 0.8333, 0.3443], ["H", 0.5, 0.3333, 0.3443], ["H", 0.6667, 0.6667, 0.3443], ["H", 0.8333, 0.0, 0.3443], ["H", 0.6667, 0.1667, 0.3443], ["H", 0.8333, 0.5, 0.3443], ["H", 0.0, 0.8333, 0.3443], ["H", 0.0, 0.3333, 0.3443], ["Si", 0.0028, 0.4993, 0.0022], ["Si", 0.1658, 0.8284, 0.0005], ["Si", 0.9953, 0.9946, 0.9978], ["Si", 0.1695, 0.3317, 0.0002], ["Si", 0.3409, 0.6652, 0.9981], ["Si", 0.3322, 0.162, 0.9994], ["Si", 0.5055, 0.4972, 0.9988], ["Si", 0.6672, 0.8337, 0.9994], ["Si", 0.5019, 0.0004, 0.9995], ["Si", 0.6643, 0.3303, 0.0007], ["Si", 0.8375, 0.6632, 0.001], ["Si", 0.8384, 0.1695, 0.0009], ["C", 0.1716, 0.6651, 0.0135], ["C", 0.3337, 0.9964, 0.0137], ["C", 0.1645, 0.1625, 0.0125], ["C", 0.3379, 0.4982, 0.0128], ["C", 0.5017, 0.8335, 0.0132], ["C", 0.4986, 0.3305, 0.014], ["C", 0.6697, 0.6665, 0.0127], ["C", 0.8333, 0.9992, 0.0134], ["C", 0.6682, 0.1654, 0.0136], ["C", 0.8339, 0.4962, 0.0148], ["C", 0.0011, 0.8321, 0.0136], ["C", 0.0048, 0.334, 0.0147], ["Si", 0.1683, 0.6667, 0.0553], ["Si", 0.3334, 0.9991, 0.0553], ["Si", 0.1659, 0.1655, 0.0547], ["Si", 0.3344, 0.4997, 0.0549], ["Si", 0.5, 0.8334, 0.055], ["Si", 0.4992, 0.3328, 0.0553], ["Si", 0.667, 0.6666, 0.055], ["Si", 0.8333, 0.9996, 0.0551], ["Si", 0.6666, 0.1661, 0.0554], ["Si", 0.8331, 0.4991, 0.0559], ["Si", 0.0002, 0.8336, 0.0553], ["Si", 0.001, 0.3334, 0.0559], ["C", 0.1667, 0.5, 0.0692], ["C", 0.3333, 0.8333, 0.0692], ["C", 0.1667, 1.0, 0.0692], ["C", 0.3333, 0.3333, 0.0692], ["C", 0.5, 0.6667, 0.0692], ["C", 0.5, 0.1667, 0.0692], ["C", 0.6667, 0.5, 0.0692], ["C", 0.8333, 0.8333, 0.0692], ["C", 0.6667, 1.0, 0.0692], ["C", 0.8333, 0.3333, 0.0692], ["C", 0.0, 0.6667, 0.0692], ["C", 0.0, 0.1667, 0.0692], ["Si", 0.1667, 0.5, 0.1109], ["Si", 0.3333, 0.8333, 0.1109], ["Si", 0.1667, 1.0, 0.1109], ["Si", 0.3333, 0.3333, 0.1109], ["Si", 0.5, 0.6667, 0.1109], ["Si", 0.5, 0.1667, 0.1109], ["Si", 0.6667, 0.5, 0.1109], ["Si", 0.8333, 0.8333, 0.1109], ["Si", 0.6667, 1.0, 0.1109], ["Si", 0.8333, 0.3333, 0.1109], ["Si", 0.0, 0.6667, 0.1109], ["Si", 0.0, 0.1667, 0.1109], ["C", 0.1667, 0.6667, 0.1248], ["C", 0.3333, 0.0, 0.1248], ["C", 0.1667, 0.1667, 0.1248], ["C", 0.3333, 0.5, 0.1248], ["C", 0.5, 0.8333, 0.1248], ["C", 0.5, 0.3333, 0.1248], ["C", 0.6667, 0.6667, 0.1248], ["C", 0.8333, 0.0, 0.1248], ["C", 0.6667, 0.1667, 0.1248], ["C", 0.8333, 0.5, 0.1248], ["C", 0.0, 0.8333, 0.1248], ["C", 0.0, 0.3333, 0.1248], ["Si", 0.1667, 0.6667, 0.1664], ["Si", 0.3333, 0.0, 0.1664], ["Si", 0.1667, 0.1667, 0.1664], ["Si", 0.3333, 0.5, 0.1664], ["Si", 0.5, 0.8333, 0.1664], ["Si", 0.5, 0.3333, 0.1664], ["Si", 0.6667, 0.6667, 0.1664], ["Si", 0.8333, 0.0, 0.1664], ["Si", 0.6667, 0.1667, 0.1664], ["Si", 0.8333, 0.5, 0.1664], ["Si", 0.0, 0.8333, 0.1664], ["Si", 0.0, 0.3333, 0.1664], ["C", 1.0, 0.5, 0.1801], ["C", 0.1667, 0.8333, 0.1801], ["C", 0.0, 0.0, 0.1801], ["C", 0.1667, 0.3333, 0.1801], ["C", 0.3333, 0.6667, 0.1801], ["C", 0.3333, 0.1667, 0.1801], ["C", 0.5, 0.5, 0.1801], ["C", 0.6667, 0.8333, 0.1801], ["C", 0.5, 1.0, 0.1801], ["C", 0.6667, 0.3333, 0.1801], ["C", 0.8333, 0.6667, 0.1801], ["C", 0.8333, 0.1667, 0.1801], ["Si", 1.0, 0.5, 0.2219], ["Si", 0.1667, 0.8333, 0.2219], ["Si", 0.0, 0.0, 0.2219], ["Si", 0.1667, 0.3333, 0.2219], ["Si", 0.3333, 0.6667, 0.2219], ["Si", 0.3333, 0.1667, 0.2219], ["Si", 0.5, 0.5, 0.2219], ["Si", 0.6667, 0.8333, 0.2219], ["Si", 0.5, 1.0, 0.2219], ["Si", 0.6667, 0.3333, 0.2219], ["Si", 0.8333, 0.6667, 0.2219], ["Si", 0.8333, 0.1667, 0.2219], ["C", 0.1667, 0.6667, 0.2357], ["C", 0.3333, 0.0, 0.2357], ["C", 0.1667, 0.1667, 0.2357], ["C", 0.3333, 0.5, 0.2357], ["C", 0.5, 0.8333, 0.2357], ["C", 0.5, 0.3333, 0.2357], ["C", 0.6667, 0.6667, 0.2357], ["C", 0.8333, 0.0, 0.2357], ["C", 0.6667, 0.1667, 0.2357], ["C", 0.8333, 0.5, 0.2357], ["C", 0.0, 0.8333, 0.2357], ["C", 0.0, 0.3333, 0.2357], ["H", 0.1667, 0.6667, 0.2593], ["H", 0.3333, 0.0, 0.2593], ["H", 0.1667, 0.1667, 0.2593], ["H", 0.3333, 0.5, 0.2593], ["H", 0.5, 0.8333, 0.2593], ["H", 0.5, 0.3333, 0.2593], ["H", 0.6667, 0.6667, 0.2593], ["H", 0.8333, 0.0, 0.2593], ["H", 0.6667, 0.1667, 0.2593], ["H", 0.8333, 0.5, 0.2593], ["H", 0.0, 0.8333, 0.2593], ["H", 0.0, 0.3333, 0.2593], ["O", 0.611, 0.4147, 0.7977], ["O", 0.8433, 0.646, 0.965], ["O", 0.8271, 0.667, 0.6408], ["O", 0.1359, 0.0346, 0.738], ["Y", 0.8437, 0.0941, 0.8091], ["O", 0.7839, 0.6864, 0.863], ["Ga", 0.1555, 0.0015, 0.6951], ["Ga", 0.0154, 0.8454, 0.8181], ["O", 0.3244, 0.8199, 0.7481], ["O", 0.9264, 0.2651, 0.9108], ["O", 0.4906, 0.6622, 0.9068], ["O", 0.8401, 0.1579, 0.6398], ["O", 0.5873, 0.1453, 0.8919], ["O", 0.2887, 0.0372, 0.9097], ["Ga", 0.6981, 0.5497, 0.831], ["O", 0.9409, 0.1788, 0.8549], ["Ga", 0.3186, 0.3217, 0.665], ["Ga", 0.9318, 0.4131, 0.7055], ["O", 0.6654, 0.3511, 0.641], ["O", 0.3591, 0.3722, 0.76], ["O", 0.7078, 0.9664, 0.9135], ["O", 0.9936, 0.8271, 0.6857], ["O", 0.8688, 0.3135, 0.8009], ["Ga", 0.1468, 0.7446, 0.768], ["Y", 0.1931, 0.1096, 0.8779], ["O", 0.7226, 0.4036, 0.8497], ["O", 0.0577, 0.7216, 0.9052], ["Ga", 0.9391, 0.7871, 0.8874], ["Ga", 0.999, 0.3984, 0.7643], ["Y", 0.6612, 0.2575, 0.7763], ["O", 0.6566, 0.6621, 0.6827], ["O", 0.612, 0.6873, 0.7905], ["O", 0.3485, 0.513, 0.6847], ["Ga", 0.4898, 0.6747, 0.6604], ["O", 0.1809, 0.6903, 0.6877], ["O", 0.6551, 0.3289, 0.9648], ["Ga", 0.0163, 0.673, 0.6654], ["O", 0.0723, 0.8985, 0.8554], ["O", 0.3412, 0.6803, 0.638], ["Ga", 0.4235, 0.9946, 0.7274], ["Y", 0.951, 0.4971, 0.8297], ["O", 0.8572, 0.1942, 0.9652], ["O", 0.1702, 0.5151, 0.9166], ["O", 0.7904, 0.9167, 0.7479], ["O", 0.4999, 0.0068, 0.9625], ["O", 0.9775, 0.7448, 0.7507], ["O", 0.8418, 0.9905, 0.6877], ["Ga", 0.5682, 0.2929, 0.8738], ["O", 0.1013, 0.4796, 0.7271], ["O", 0.1693, 0.3392, 0.9635], ["O", 0.6627, 0.8383, 0.9627], ["O", 0.8759, 0.2294, 0.6956], ["Ga", 0.825, 0.8991, 0.9352], ["O", 0.4374, 0.6372, 0.7344], ["Ga", 0.5406, 0.5059, 0.7746], ["O", 0.9367, 0.202, 0.7588], ["Ga", 0.3264, 0.8368, 0.6633], ["Ga", 0.5578, 0.7325, 0.8279], ["O", 0.7045, 0.914, 0.8434], ["O", 0.5455, 0.4217, 0.9016], ["O", 0.4959, 0.5067, 0.6384], ["Ga", 0.3147, 0.9807, 0.9466], ["O", 0.3278, 0.1456, 0.964], ["O", 0.3328, 0.1881, 0.6402], ["O", 0.4293, 0.7693, 0.8084], ["Ga", 0.6454, 0.4872, 0.6621], ["O", 0.8141, 0.4604, 0.9213], ["Y", 0.7134, 0.207, 0.9322], ["O", 0.8627, 0.5356, 0.6933], ["O", 0.105, 0.5212, 0.8625], ["O", 0.9956, 0.5204, 0.6411], ["O", 0.5201, 0.4949, 0.9621], ["O", 0.156, 0.1729, 0.6867], ["O", 0.3261, 0.9907, 0.6936], ["O", 0.8874, 0.6513, 0.813], ["O", 0.3679, 0.8414, 0.9175], ["O", 0.6145, 0.0485, 0.794], ["Ga", 0.8316, 0.581, 0.7324], ["O", 0.9701, 0.9668, 0.7969], ["Ga", 0.3012, 0.1919, 0.7509], ["Y", 0.544, 0.8242, 0.7635], ["O", 0.169, 0.829, 0.6402], ["Ga", 0.5063, 0.8028, 0.935], ["Ga", 0.5088, 0.537, 0.7118], ["O", 0.7702, 0.7112, 0.9181], ["Ga", 0.0667, 0.3504, 0.8818], ["O", 0.155, 0.3175, 0.6411], ["Ga", 0.9561, 0.9121, 0.7579], ["Ga", 0.9945, 0.1539, 0.6629], ["Ga", 0.9741, 0.6223, 0.94], ["Ga", 0.4035, 0.9852, 0.888], ["O", 0.6489, 0.5464, 0.7394], ["O", 0.441, 0.1419, 0.7528], ["O", 0.9506, 0.9706, 0.8975], ["Ga", 0.8332, 0.8295, 0.6663], ["O", 0.4878, 0.9909, 0.6402], ["O", 0.9736, 0.9781, 0.9622], ["Y", 0.3939, 0.9415, 0.8213], ["O", 0.4711, 0.8146, 0.6852], ["O", 0.2149, 0.3127, 0.8901], ["O", 0.1866, 0.8744, 0.7985], ["Y", 0.344, 0.4558, 0.9282], ["Ga", 0.0285, 0.3607, 0.944], ["Ga", 0.8143, 0.0142, 0.878], ["O", 0.6631, 0.8333, 0.6399], ["O", 0.0882, 0.5691, 0.7853], ["Ga", 0.6776, 0.4955, 0.9402], ["O", 0.3176, 0.828, 0.8627], ["O", 0.8348, 0.4089, 0.744], ["Ga", 0.6185, 0.6197, 0.8871], ["O", 0.5332, 0.5679, 0.8463], ["O", 0.3664, 0.6636, 0.9625], ["O", 0.1605, 0.8186, 0.9639], ["O", 0.6203, 0.0378, 0.7258], ["O", 0.4903, 0.3756, 0.6897], ["Ga", 0.8335, 0.0861, 0.7267], ["Y", 0.6614, 0.0352, 0.6725], ["Ga", 0.2813, 0.617, 0.71], ["O", 0.0091, 0.5016, 0.9654], ["O", 0.4021, 0.1405, 0.854], ["O", 0.9783, 0.9907, 0.6397], ["Ga", 0.2066, 0.6768, 0.8923]]}, "definitions": "The barrier for holes is the channel's valence edge less the insulator's, and that for electrons is the insulator's conduction edge less the channel's. By our own rule, the glass's valence edge passes over one filled level for every 20 anions, which in oxides usually puts it 0.2 to 0.7 eV under the highest, and with nitrogen can put it further. Its conduction edge passes over up to as many empty levels that are spread over fewer than ten atoms.", "run_times": ["r²SCAN and HSE06 on the channel's crystal (8 atoms): 8 s on 16 vCPUs (Intel Xeon).", "melt, quench and vibrations of the glass with PET-MAD, 6 runs (115 atoms): 2,628 to 3,649 s each on 4 vCPUs (AMD EPYC).", "r²SCAN relaxation of the glass in the DFT code, 6 runs (115 atoms): 201 to 495 s each on 16 vCPUs (AMD EPYC).", "levels of the glass in the DFT code, once with HSE06 and twice with dielectric-dependent PBE0, 6 runs (115 atoms): 337 to 720 s each on 16 vCPUs (AMD EPYC, Intel Xeon).", "melt and quench of the insulator on the channel with PET-MAD, 10 runs (290 atoms): 922 to 2,037 s each on 16 vCPUs (AMD EPYC, Intel Xeon).", "r²SCAN relaxation of the stack in the DFT code, 10 runs (386 atoms): 173 to 498 s each on 16 vCPUs (AMD EPYC, Intel Xeon)."]}